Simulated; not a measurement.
{"formula": "AuCl", "space_group": "I4_1/amd", "property": "Raman spectrum", "method": {"name": "harmonic modes at Γ, from force constants by displacements in r²SCAN+rVV10, and Born charges and Raman tensors by perturbation theory in r²SCAN, with Placzek's formula for a powder's areas at 532 nm and 300 K, off resonance", "program": "The DFT code, with our own scripts for the modes, their symmetries and their areas", "known_error": "In our tests on 40 insulators, half of 110 measured Raman lines were met within 1.4%, and nine in ten within 7%; the line of largest area was the one that is measured strongest in 8 of 10 crystals (whose spectra we took from memory), and no efficiency was set against a measured one."}, "notes": ["Strongest means of largest area. Widths aren't calculated, and a narrow line may stand taller.", "Only a few kinds of bond are examined in naming a mode's motion, so it may also stretch others.", "Wavevectors q are in the reciprocal axes of the conventional cell.", "The values leave out spin–orbit coupling.", "The remaining notes are on the crystal's structure and ground state.", "In our tests on compounds of Rh, Ir, Pd, Pt or Au with oxygen or a halogen, the gap in r²SCAN+rVV10 was typically 30 to 50% narrower than HSE06's, which may itself be too wide.", "With spin–orbit coupling a gap in r²SCAN+rVV10 is usually too narrow, so it needn't be nearer the real one than the gap without."], "caution": "Some of these results are doubtful; see the notes after them.", "values": {"lines_allowed_by_symmetry": 4, "strongest_line_cm-1": 293, "strongest_line_percent_of_area": 88, "strongest_line_efficiency_1e-9_per_cm_per_sr": 860, "total_efficiency_1e-9_per_cm_per_sr": 980, "lines": [{"frequency_cm-1": 107, "symmetry": "Eg", "area_percent_of_strongest": 11, "kinetic_energy_and_motion": "Cl 100%"}, {"frequency_cm-1": 277, "symmetry": "B1g", "area_percent_of_strongest": 3, "kinetic_energy_and_motion": "Cl 100%; stretches Au–Cl"}, {"frequency_cm-1": 286, "symmetry": "Eg", "area_percent_of_strongest": "<1", "kinetic_energy_and_motion": "Cl 100%; stretches Au–Cl"}, {"frequency_cm-1": 293, "symmetry": "A1g", "area_percent_of_strongest": 100, "kinetic_energy_and_motion": "Cl 100%; stretches Au–Cl"}], "optical_modes_by_where_symmetry_allows_them": {"Raman": "A1g + B1g + 2Eg", "infrared": "2A2u + 4Eu", "neither Raman nor infrared": "A1u + B1u + 3B2u"}, "mean_electronic_permittivity": 5.24}, "structure": {"origin_choice": 2, "cell": {"a": 6.723, "c": 8.588}, "sites": [["Au", "8c", 0, 0, 0], ["Cl", "8e", 0, 0.25, 0.1844]], "relaxed_in": "r²SCAN+rVV10", "starting_structure": "a calculated one from the Materials Project"}, "ground_state": {"method": "r²SCAN+rVV10", "program": "dft", "energy_above_hull_meV_per_atom": 9, "magnetic_order": "none"}, "notes_on_the_results": {"notes": ["In the vibration at 293 cm⁻¹, with the largest move of an atom taken as 0.1 Å, the first-order changes of length include +0.07 Å for Au–Cl (2.31 Å long).", "With a least direct gap of only 1.74 eV in r²SCAN+rVV10, the Raman strengths are rough, and in our test a gap of 1.2 eV gave ZnO the wrong strongest line. They grow fast as a gap narrows, so any error in the gap shows in them, and a laser of 2.33 eV that is near the real gap, or above it, gives other strengths, by resonance.", "Its harmonic spectrum, by frozen waves, has a mode of 18i cm⁻¹ at the zone-boundary point q = (0, 0, 1), so the crystal may distort at 0 K, and all of this is for the undistorted structure."]}, "run_times": {"this_property": ["r²SCAN+rVV10 finite-difference Γ-point phonons with their ground state (8 atoms, 72 k-points): 18 s on 16 vCPUs (Intel Xeon).", "r²SCAN DFPT permittivity and Born charges with their ground state (8 atoms, 72 k-points, 6×6×6 k-mesh for the density and further k-points of its own for the field's response): 85 s on 4 vCPUs (AMD EPYC).", "r²SCAN DFPT Raman tensors and χ⁽²⁾ with their ground state (8 atoms, 4×4×4 k-mesh, 8×8×8 k-mesh for the density and further k-points of its own for the field's response): 4.2 min on 16 vCPUs (Intel Xeon).", "Together these used 78 vCPU-minutes."]}}